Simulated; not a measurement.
{"material": "amorphous Ni₈₀Pd₂₀", "nominal_atomic_percent": {"Ni": 80.0, "Pd": 20.0}, "how_its_cells_were_made": "The learned potential PET-MAD-S 1.6 cooled 6 melts of about 100 atoms (starting temperature 1400 to 1600 K) at 38 to 110 K/ps, with its pressure corrected to DFT's, to 45% of their starting temperature, and then to 300 K in a few ps. VASP, in r²SCAN at one k-point, with collinear spin from a ferromagnetic start, then relaxed each glass's atoms and volume at 0 K. So fast a quench leaves more disorder than a real glass has, and the composition may really crystallise or unmix.", "cell": "Number 2 of 3. One cell's values scatter about the glass's.", "atoms_in_the_cell": {"Ni": 80, "Pd": 20}, "structure": {"method": "A learned potential's quench, relaxed in r²SCAN by VASP.", "cubic_cell_side_angstrom": 10.554, "positions_angstrom": {"Ni": [[5.92, 5.93, 2.49], [8.12, 0.15, 4.13], [6.32, 1.84, 2.06], [1.99, 1.31, 2.85], [7.41, 3.0, 7.95], [1.19, 2.72, 4.51], [3.53, 4.66, 10.0], [10.22, 7.47, 0.23], [2.02, 0.68, 5.38], [0.37, 0.04, 7.11], [0.26, 0.82, 1.23], [9.46, 4.61, 1.31], [9.33, 5.99, 7.14], [9.16, 1.33, 8.12], [3.48, 6.52, 6.2], [7.86, 8.0, 7.26], [8.59, 8.47, 4.72], [5.82, 5.79, 10.49], [10.41, 10.15, 4.85], [7.37, 6.61, 5.34], [9.59, 6.1, 4.8], [7.95, 5.23, 3.31], [1.4, 3.66, 10.05], [8.01, 0.25, 1.77], [4.22, 0.75, 2.14], [7.91, 6.32, 0.96], [0.41, 7.84, 4.18], [2.79, 7.64, 4.17], [8.54, 6.85, 9.23], [3.52, 0.35, 9.76], [1.76, 9.69, 3.46], [1.23, 9.13, 9.71], [9.82, 2.71, 10.25], [1.31, 5.56, 3.8], [8.73, 10.17, 6.49], [1.29, 2.34, 6.96], [6.3, 7.84, 9.31], [2.24, 10.21, 1.11], [9.88, 3.92, 3.65], [0.3, 4.37, 5.83], [9.6, 9.12, 8.65], [3.92, 5.62, 3.88], [4.78, 4.0, 1.32], [3.93, 8.86, 2.29], [7.92, 2.47, 3.92], [2.5, 7.93, 7.95], [4.41, 4.67, 7.65], [5.48, 5.33, 5.61], [1.19, 5.32, 1.31], [2.59, 2.06, 0.71], [4.84, 2.05, 0.16], [3.94, 8.88, 6.2], [9.31, 0.25, 10.22], [1.7, 8.94, 5.89], [5.55, 3.07, 6.32], [5.57, 7.44, 6.95], [1.15, 6.56, 6.06], [7.08, 4.05, 1.38], [0.59, 3.06, 1.81], [4.3, 6.65, 8.79], [4.85, 9.49, 8.26], [9.85, 6.6, 2.47], [6.17, 9.8, 2.9], [5.82, 7.88, 1.21], [10.35, 5.32, 9.79], [3.73, 2.04, 4.29], [8.78, 2.42, 1.79], [0.33, 7.19, 8.42], [5.9, 1.19, 4.33], [1.96, 6.64, 10.02], [7.58, 7.74, 2.81], [3.99, 10.14, 4.24], [10.11, 8.24, 6.47], [5.72, 3.73, 9.42], [10.11, 1.38, 3.41], [2.57, 10.28, 7.74], [9.72, 1.97, 5.73], [5.59, 1.42, 8.48], [7.34, 1.47, 6.21], [8.07, 4.47, 9.84]], "Pd": [[6.84, 5.52, 7.87], [3.66, 6.29, 1.42], [3.31, 2.57, 8.5], [7.4, 1.92, 10.26], [2.78, 3.76, 2.71], [5.77, 10.25, 0.3], [9.87, 9.29, 2.41], [8.07, 4.13, 5.74], [5.32, 7.72, 4.22], [4.35, 0.89, 6.43], [1.04, 1.13, 9.3], [5.69, 3.7, 3.74], [9.89, 3.69, 7.96], [6.37, 9.63, 5.79], [1.85, 5.07, 7.97], [3.0, 4.04, 5.65], [8.08, 8.77, 0.33], [7.28, 10.18, 8.55], [1.55, 7.84, 1.78], [3.69, 8.5, 10.33]]}}, "density": {"method": "The volume that VASP's r²SCAN gave after the learned potential's quench.", "known_error": "Against 31 measured amorphous metals it was 3% high on average, and its root-mean-square error in a change was 9%.", "g_per_cm3": 9.64}}